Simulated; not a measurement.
{"formula": "CeTe3", "space_group": "Cmcm", "property": "relaxed structure and ground state", "method": {"name": "LAK", "program": "VASP 6.6.1", "in_general": "The crystal is relaxed with density functional theory in VASP, a plane-wave PAW code, using LAK, a meta-GGA functional, with spin. DFT starts from a learned potential's guess (PET-MAD or PET-OMat) where that lies near the starting structure, and from the starting structure too where the guess goes far. A few collinear magnetic orders are tried wherever a moment survives, and the relaxation keeps the starting symmetry unless such an order lowers it. All this is at 0 K, for perfectly ordered crystals, without zero-point energy, spin–orbit coupling, a Hubbard U or long-range dispersion forces. VASP gives the energies, forces and stresses, and our own optimiser moves the atoms and the cell, with the stress corrected for the finite cutoff.", "caveats": ["The ground state's runs didn't search the filling of the open d or f shell, so a state of lower energy, perhaps with a gap, may have been missed."]}, "notes": ["Ce's 4f electrons are in the valence. Functionals often place such levels poorly, and we haven't tested LAK on them."], "caution": "Some of these results are doubtful; see the notes after them.", "structure": {"cell": {"a": 4.486, "b": 27.585, "c": 4.454}, "sites": [["Ce", "4c", 0, 0.171, 0.25], ["Te", "4c", 0, 0.2942, 0.25], ["Te", "4c", 0, 0.5749, 0.25], ["Te", "4c", 0, 0.9252, 0.25]], "relaxed_in": "LAK", "starting_structure": "a calculated one from the Materials Project", "before_relaxation": {"space_group": "Cmcm", "cell": {"a": 4.391, "b": 26.255, "c": 4.393}, "sites": [["Ce", "4c", 0, 0.1689, 0.25], ["Te", "4c", 0, 0.2951, 0.25], ["Te", "4c", 0, 0.5741, 0.25], ["Te", "4c", 0, 0.9261, 0.25]]}}, "values": {"volume_Å3_per_atom": 34.45, "density_g_per_cm3": 6.3, "formation_energy_eV_per_atom": -1.083, "band_gap_eV": 0.0, "magnetic_order": "antiferromagnetic", "net_spin_moment_μB_per_formula_unit": 0.0, "largest_atomic_spin_moment_μB": 1.02}, "notes_on_the_results": {"notes": ["Relaxed CeTe₃: space group Cmcm, 8 atoms in the primitive cell, 34.45 Å³ per atom, 6.30 g/cm³", "Neighbours: Ce has 9 Te at 3.30 to 3.47 Å. Te1 has 5 Ce (4 at 3.30 and 1 at 3.40 Å). Te2 has 4 Te at 3.16 Å and 2 Ce at 3.47 Å. Te3 has 4 Te at 3.16 Å and 2 Ce at 3.46 Å.", "The strongest bonds, judged by their lengths, form layers, and the shortest contact between those is Te–Te at 4.69 Å.", "Formation energy: −1.083 eV per atom, from fcc Ce (space group Fm-3m, antiferromagnetic in LAK) and trigonal Te (space group P3_121).", "Magnetism: undecided, since the lowest states are too close to rank with confidence. One has a net moment of 1.0 μB per formula unit, and the results here are for another, which is antiferromagnetic, with no net moment. Spins are parallel out to 4.49 Å, and opposed in all of the Ce–Ce pairs at 5.38 Å and in none at 6.32 Å. The spins form alternating (010) layers, 4.4 to 9.4 Å apart. The pairs that Te bridges at over 140° are Ce–Te–Ce at 6.32 Å (146°), all parallel. The moments within atomic spheres, whose radii are about 0.4 of each atom's shortest bond and so grow with it, are Ce ±1.02 μB.", "This is the lowest state, but for one that is told of below, found from 11 collinear starts. On the structure relaxed from parallel spins, rougher runs with fewer k-points give the states these energies in meV per Ce, by the share of Ce–Ce pairs that are opposed: none at 4.42 Å, none at 4.51 Å, all at 5.38 Å, none at 6.31 Å and none at 9.72 Å, −1.3; none at 4.42 Å, half at 4.51 Å, 1/4 at 5.38 Å, half at 6.31 Å and half at 9.72 Å, −1.2; this order (none at 4.42 Å, none at 4.51 Å, all at 5.38 Å, none at 6.31 Å and all at 9.72 Å), −1.1; parallel, 0; all at 4.42 Å, none at 4.51 Å, half at 5.38 Å, all at 6.31 Å and half at 9.72 Å, +0.2. With each relaxed and with the full k-points, this state lies 1.0 meV per Ce below parallel spins. The order that is lowest in the list has no final run to set against this one, so the pattern of the opposed spins is in doubt. The list leaves out further states, from 0.0 up.", "An earlier run with moments ended about 14 meV per atom below this state, in a state of the electrons that the final runs didn't find again. So the energy here is probably too high by about that, and the differences between the orders are in doubt and aren't counted as couplings.", "Band gap (LAK): none, so it is a metal. Its electrons could fill whole bands, but these overlap the next by at least 1.88 eV. The density of states at the Fermi level, averaged over about 0.1 eV, is 0.29 per eV per atom."], "on_the_method": {"caveats": ["The order that is lowest in the list has no final run to set against this one, so the pattern of the opposed spins is in doubt.", "An earlier run with moments ended about 14 meV per atom below this state, in a state of the electrons that the final runs didn't find again. So the energy here is probably too high by about that, and the differences between the orders are in doubt and aren't counted as couplings."]}}, "run_times": {"this_calculation": ["VASP, LAK single point, 10 runs (light settings): from 2.5 min (8 atoms, 20 k-points, spin-polarised) to 22 min (16 atoms, 48 k-points, spin-polarised) on 4 vCPUs (AMD EPYC), summing to 98 min.", "VASP, LAK single point, 6 runs (spin-polarised, light settings): from 5.0 min (8 atoms, 336 k-points) to 93 min (32 atoms, 84 k-points) on 16 vCPUs, summing to 2.4 h.", "VASP, LAK single point (32 atoms, 60 k-points, spin-polarised, light settings): 50 min on 32 vCPUs (Intel Xeon).", "The learned potential PET-OMat, finite-difference Hessian to precondition DFT's relaxation, 3 runs (8 atoms): 7 to 9 s each on 4 vCPUs, summing to 24 s.", "VASP, LAK relaxation, 3 runs (8 atoms, spin-polarised): from 11 min (168 k-points, 4 steps) to 34 min (96 k-points, 6 steps) on 16 vCPUs, summing to 62 min.", "VASP, LAK single point with band energies (8 atoms, 168 k-points, bands at 102 k-points, spin-polarised): 6.2 min on 16 vCPUs (Intel Xeon).", "Together these used 90 vCPU-hours."]}}